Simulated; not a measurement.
{"subject": "Segregation of Ta in place of Al to the Σ5 (310)[001] symmetric tilt boundary of Al3Sc (L12)", "series": ["Guests in place of Al at the Σ5 (310)[001] symmetric tilt boundary of Al3Sc (L12), in which the guest changes", "Ta in place of Al at the grain boundaries of Al3Sc (L12), in which the boundary changes"], "method": "Plane-wave PAW r²SCAN, at a cutoff of 330 eV, with no spin–orbit coupling, zero-point energy or entropy. The periodic cell has 176 sites and one guest for every 1.06 nm² of the boundary, 8.2 Å from its images. Its size is fixed, and its second boundary, whose atoms are held, is 14.6 Å away. The learned potential PET-MAD proposed forms at the boundary from 97 starts. r²SCAN relaxed 8 of those forms, mostly the likeliest to be lowest. The perfect crystal, in a cell of 108 sites, was searched likewise. Throughout, the perfect crystal included, the guest replaces one Al atom. It may prefer another sort of site, which isn't compared here. A guest beside a vacancy wasn't tried, and a large one may lie lower there. Relaxations ran to 0.015 eV/Å, looser than the program's default, on 4 k-points with a Gaussian smearing of 0.25 eV. Each energy is a single point on 19 k-points, at a smearing of 0.15 eV, with a search for lower electronic states, extrapolated to no smearing. In those the program solves a few k-points and interpolates to the rest, which isn't its default, and the search's trials take a coarser mesh. The other cells' meshes are about as dense. The other methods are such single points on r²SCAN's lowest structures, scaled to their own volume of Al3Sc: PBEsol (300 eV, lengths × 0.9961) and RPBE (300 eV, lengths × 1.0128). Neighbours are an element's atoms up to 1.25 times as far as its nearest. A Bader charge is left out where the program warned that the basins are ill-defined. A segregation energy is a form's energy less that of the guest's lowest form in the perfect crystal, so a negative one means that the boundary binds it. Whether the guest would dissolve or precipitate isn't tested.", "known_errors": "In our tests on 6 cases in conducting compounds, twice the area moved the lowest segregation energy by 0.03 eV on average (3% of the mean size, and at most 0.05 eV), and the change in the work of separation by 0.02 eV on average (2% of the mean size, and at most 0.03 eV). Harder searches on other potentials found a form over 0.05 eV lower, in the bulk or at the boundary, in 1 of 20 random cases, and on the faces in 1 of 20. The wider cells were of NiAl, RuAl and TiN, the searches were in those, ZrN and TaN, and neither had a silicide or an antisite.", "lab_check": "Too few measurements could be compared to pass or fail our segregation energies in conducting compounds. Against the only one, a loosely measured free energy in NiAl, r²SCAN bound the guest too strongly, by 438% of the measured size.", "clean_boundary": {"method": "r²SCAN", "crystal": "L12", "sigma": 5, "disorientation_deg": 36.87, "energy_J_m2": 0.948, "excess_volume_A": 0.36, "work_of_separation_J_m2": 2.34, "roomiest_hole_radius_A": 2.33, "roomiest_hole_radius_in_the_bulk_A": 2.04, "repeat_in_coincidence_cells": 1, "found_by": "A search of 14,203 trials on interatomic potentials, ranked by the learned PET-MAD, varied the grains' slide, the boundary's number of atoms and its repeat, at the crystal's composition. r²SCAN relaxed the lowest candidates, and this is the lowest of those that ended soundly, or the simplest that ties with it."}, "in_the_perfect_crystal": [{"form": "in place of Al", "r²SCAN": {"site_without_the_guest": {"neighbours": "4 Sc at a mean 2.89 Å and 8 Al at a mean 2.89 Å", "Voronoi_volume_A3": 17.1}, "guest_to_neighbours_A": {"Al": [2.82, 2.82, 2.82, 2.82, 2.83, 2.83, 2.83, 2.83], "Sc": [2.95, 2.95, 2.95, 2.95]}, "guest_Voronoi_volume_A3": 16.6, "largest_move_of_the_host_A": 0.07, "guest_Bader_charge_e": -0.72}}], "at_the_boundary": [{"form": "in place of Al, 0.9 Å from the plane", "such_places_per_nm2": 1.89, "r²SCAN": {"site_without_the_guest": {"neighbours": "8 Al at a mean 2.74 Å and 2 Sc at a mean 3.01 Å", "Voronoi_volume_A3": 16.8}, "guest_to_neighbours_A": {"Al": [2.63, 2.68, 2.69, 2.71, 2.71, 2.75, 2.75, 2.75], "Sc": [3.09, 3.09, 3.79]}, "guest_Voronoi_volume_A3": 16.5, "largest_move_of_the_host_A": 0.08, "guest_Bader_charge_e": -1.65, "segregation_energy_eV": -1.51}}, {"form": "in place of Al, 2.5 Å from the plane", "such_places_per_nm2": 1.89, "r²SCAN": {"site_without_the_guest": {"neighbours": "9 Al at a mean 2.86 Å and 3 Sc at a mean 3.00 Å", "Voronoi_volume_A3": 17.0}, "guest_to_neighbours_A": {"Al": [2.69, 2.69, 2.79, 2.79, 2.82, 2.83, 2.84, 2.84, 2.87], "Sc": [2.97, 2.97, 3.14]}, "guest_Voronoi_volume_A3": 16.3, "largest_move_of_the_host_A": 0.07, "segregation_energy_eV": -1.01}}, {"form": "in place of Al, 1.2 Å from the plane", "such_places_per_nm2": 1.89, "r²SCAN": {"site_without_the_guest": {"neighbours": "8 Al at a mean 2.86 Å and 3 Sc at a mean 3.01 Å", "Voronoi_volume_A3": 18.1}, "guest_to_neighbours_A": {"Al": [2.73, 2.73, 2.73, 2.73, 2.83, 2.9, 2.91, 2.97, 3.26], "Sc": [3.0, 3.0, 3.24]}, "guest_Voronoi_volume_A3": 17.6, "largest_move_of_the_host_A": 0.13, "guest_Bader_charge_e": -0.86, "segregation_energy_eV": -1.0}}, {"form": "in place of Al, 1.9 Å from the plane", "such_places_per_nm2": 1.89, "r²SCAN": {"site_without_the_guest": {"neighbours": "8 Al at a mean 2.83 Å and 4 Sc at a mean 3.05 Å", "Voronoi_volume_A3": 17.2}, "guest_to_neighbours_A": {"Al": [2.7, 2.71, 2.77, 2.77, 2.86, 2.86, 2.87, 2.87], "Sc": [2.95, 3.01, 3.14, 3.14]}, "guest_Voronoi_volume_A3": 16.8, "largest_move_of_the_host_A": 0.08, "guest_Bader_charge_e": -0.97, "segregation_energy_eV": -0.57}}, {"form": "in place of Al, 2.2 Å from the plane", "such_places_per_nm2": 1.89, "r²SCAN": {"site_without_the_guest": {"neighbours": "8 Al at a mean 2.84 Å and 3 Sc at a mean 2.97 Å", "Voronoi_volume_A3": 17.7}, "guest_to_neighbours_A": {"Al": [2.71, 2.71, 2.72, 2.73, 2.91, 2.91, 2.94, 2.94, 3.17], "Sc": [2.93, 3.12, 3.14]}, "guest_Voronoi_volume_A3": 17.5, "largest_move_of_the_host_A": 0.19, "guest_Bader_charge_e": -0.67, "segregation_energy_eV": -0.54}}, {"form": "in place of Al, 1.2 Å from the plane", "such_places_per_nm2": 1.89, "r²SCAN": {"site_without_the_guest": {"neighbours": "8 Al at a mean 2.85 Å and 4 Sc at a mean 3.12 Å", "Voronoi_volume_A3": 17.8}, "guest_to_neighbours_A": {"Al": [2.67, 2.68, 2.83, 2.84, 2.84, 2.86, 2.86, 2.87], "Sc": [2.97, 2.97, 3.14, 3.5]}, "guest_Voronoi_volume_A3": 17.4, "largest_move_of_the_host_A": 0.1, "guest_Bader_charge_e": -0.97, "segregation_energy_eV": -0.42}}, {"form": "in place of Al, 0.7 Å from the plane (the roomiest site)", "such_places_per_nm2": 1.89, "r²SCAN": {"site_without_the_guest": {"neighbours": "6 Al at a mean 2.78 Å and 4 Sc at a mean 3.04 Å", "Voronoi_volume_A3": 18.7}, "guest_to_neighbours_A": {"Al": [2.59, 2.72, 2.77, 2.8, 2.82, 2.86], "Sc": [2.9, 2.96, 3.18, 3.3]}, "guest_Voronoi_volume_A3": 18.5, "largest_move_of_the_host_A": 0.27, "guest_Bader_charge_e": -1.24, "segregation_energy_eV": 0.1}}, {"form": "in place of Al, 0.6 Å from the plane (the tightest site)", "such_places_per_nm2": 1.89, "r²SCAN": {"site_without_the_guest": {"neighbours": "7 Al at a mean 2.74 Å and 3 Sc at a mean 2.90 Å", "Voronoi_volume_A3": 16.5}, "guest_to_neighbours_A": {"Al": [2.65, 2.67, 2.67, 2.73, 2.8, 2.8, 2.85], "Sc": [2.86, 2.99, 3.0]}, "guest_Voronoi_volume_A3": 16.7, "largest_move_of_the_host_A": 0.13, "segregation_energy_eV": 0.2}}], "lowest_form": {"segregation_energy_eV": {"r²SCAN": -1.51, "PBEsol": -1.43, "RPBE": -1.33}, "agreement": "The methods agree on the sign. In r²SCAN, PBEsol and RPBE the boundary binds the guest. They span 0.18 eV, or 12% of the largest."}, "cohesion": {"method": "The cell is parted at the weakest cut that was found for the clean boundary (others may be as weak) by 13 Å of vacuum, with a dipole correction, and relaxed. The change in the work of separation is the guest's energy on the faces less that in its lowest form at the boundary (Rice and Wang's measure), so a positive one strengthens it and a negative one embrittles it. This is ideal brittle parting, with no plasticity, and it matters only as far as the guest gathers there. r²SCAN relaxed 5 of the potential's forms on the faces.", "lab_check": "Too few measurements could be compared to pass or fail our changes to cohesion in conducting compounds. r²SCAN had the right sign for 0 of 2 guests that mechanical tests find to strengthen NiAl's boundaries, or for 2 of 2 with the guest left where the cut finds it. No other compound was checked.", "with_the_guest_in_its_lowest_form_on_or_just_under_either_face": {"form": "in place of Al, 2.9 Å beneath the outermost plane of a face that ends in Al and Sc", "r²SCAN": {"site_without_the_guest": {"neighbours": "9 Al at a mean 2.85 Å and 3 Sc at a mean 2.96 Å", "Voronoi_volume_A3": 16.8}, "guest_to_neighbours_A": {"Al": [2.77, 2.77, 2.77, 2.79, 2.79, 2.82, 2.86, 2.86, 2.89], "Sc": [2.93, 2.99, 2.99]}, "guest_Voronoi_volume_A3": 16.4, "largest_move_of_the_host_A": 0.15, "guest_Bader_charge_e": -1.06, "change_in_work_function_eV": 0.02, "segregation_energy_eV": -0.58}, "change_in_work_of_separation_eV_per_guest": {"r²SCAN": 0.94, "PBEsol": 0.92, "RPBE": 0.87}, "at_this_coverage": {"r²SCAN": {"J_m2": 0.14, "percent_of_the_clean_work": 6.1}}, "agreement": "The methods agree on the sign. In r²SCAN, PBEsol and RPBE it raises the work of separation of the boundary. They span 0.07 eV, or 7% of the largest."}, "with_the_guest_left_where_that_cut_finds_it": {"form": "in place of Al, 1.3 Å beneath the outermost plane of a face that ends in Al and Sc, though open to the vacuum", "r²SCAN": {"site_without_the_guest": {"neighbours": "6 Al at a mean 2.77 Å and 2 Sc at a mean 2.91 Å"}, "guest_to_neighbours_A": {"Al": [2.63, 2.69, 2.69, 2.7, 2.7, 2.7], "Sc": [2.92, 2.92]}, "largest_move_of_the_host_A": 0.12, "guest_Bader_charge_e": -2.18, "change_in_work_function_eV": 0.07, "segregation_energy_eV": -0.47}, "change_in_work_of_separation_eV_per_guest": {"r²SCAN": 1.04, "PBEsol": 1.02, "RPBE": 0.98}, "at_this_coverage": {"r²SCAN": {"J_m2": 0.16, "percent_of_the_clean_work": 6.7}}, "agreement": "The methods agree on the sign. In r²SCAN, PBEsol and RPBE it raises the work of this parting, which isn't the easiest. They span 0.06 eV, or 6% of the largest."}}, "structure": {"about": "The lowest form at the boundary, relaxed in r²SCAN, in Å, from the guest outwards. The boundary is normal to z.", "cell": [[8.173, 0.0, 0.0], [4.087, 12.923, 0.0], [0.0, 0.0, 29.149]], "atoms": "Ta 0.00 0.00 0.00; Al 0.00 1.24 2.32; Al 2.05 -0.75 1.55; Al -2.06 -0.75 1.55; Al 0.00 -2.56 0.88; Al -0.01 -0.15 -2.71; Al 0.00 2.30 -1.50; Al 2.02 1.84 0.25; Al -2.03 1.84 0.24; Sc 2.04 -1.85 -1.41; Sc -2.04 -1.84 -1.41; Sc 0.00 -1.36 3.53; Sc 0.00 3.79 0.96; Al 4.08 -0.02 -0.12; Al 2.05 1.70 -3.25; Al -2.06 1.70 -3.25; Al 0.00 -4.02 -1.36; Al -0.01 -2.71 -3.82; Al 2.05 0.59 4.19; Al -2.06 0.59 4.19; Al 2.05 3.17 2.87; Al -2.06 3.17 2.87; Al 2.05 -3.28 2.85; Al -2.05 -3.28 2.84; Al 4.08 1.23 2.29; Al -4.09 -2.58 0.88; Al 4.08 2.34 -1.53; Al -4.09 -0.11 -2.78; Al 2.05 -4.55 0.21; Al -2.06 -4.55 0.21; Sc 2.04 4.39 -1.77; Sc -2.05 4.38 -1.78; Sc 2.04 -0.82 -4.67; Sc -2.05 -0.82 -4.67; Al 0.00 3.65 -3.90; Al -0.01 1.12 -5.23; Sc 0.00 2.53 4.81; Sc -4.09 -1.36 3.54; Sc 4.08 3.77 0.95; Sc 0.00 -5.19 2.21; Al -4.09 -3.99 -1.38; Sc 2.04 -4.75 -3.21; Sc -2.05 -4.75 -3.21; Al 0.00 -0.06 6.13; Al 2.04 -2.00 5.48; Al -2.05 -2.00 5.48; Al 0.00 5.12 3.50; Al -4.09 -2.71 -3.81; Al 0.00 -3.93 4.82; Al 2.05 5.75 1.44; Al -2.05 5.75 1.44; Al 0.00 6.37 -0.34; Al -0.01 -1.48 -6.53; Al 4.08 3.66 -3.93; Al 4.08 1.13 -5.27; Sc 4.09 2.54 4.83; Al 0.00 6.19 -2.88; Sc 2.03 3.05 -5.90; Sc -2.04 3.05 -5.90; Sc -4.09 -5.24 2.23; Al 2.04 -3.41 -5.83; Al -2.05 -3.41 -5.83; Al 2.04 1.88 6.75; Al -2.04 1.88 6.75; Al 2.04 4.48 5.44; Al -2.04 4.48 5.44; Al -4.09 -0.06 6.12; Al 4.08 5.12 3.48; Al -0.01 -5.30 -5.21; Al -4.09 -3.93 4.82; Al 2.03 -5.86 4.15; Al -2.04 -5.86 4.15; Al 2.04 5.59 -4.56; Al -2.05 5.59 -4.55; Al 2.03 0.47 -7.20; Al -2.04 0.47 -7.20; Al 4.09 6.35 -0.33; Al -4.09 -1.48 -6.53; Sc 0.00 -2.64 7.43; Al 4.08 6.19 -2.88; Al 0.00 2.42 -7.84; Al -0.01 5.00 -6.51; Al 0.00 3.83 7.38; Al -2.04 -0.70 8.08; Al 2.04 -0.70 8.08; Al 2.04 -4.57 6.75; Al -2.04 -4.57 6.75; Al -4.09 -5.31 -5.21; Sc 0.00 1.26 8.69; Al 0.00 -4.05 -7.83; Sc 0.00 6.42 6.11; Sc -4.09 -2.64 7.43; Sc 2.04 -2.11 -8.47; Sc -2.05 -2.11 -8.47; Al 0.00 -0.18 -9.14; Al 4.08 5.00 -6.50; Al 4.08 2.42 -7.84; Al 4.08 3.83 7.38; Sc 2.04 -5.99 -7.15; Sc -2.05 -5.99 -7.15; Sc 4.08 1.26 8.68; Al -4.09 -4.05 -7.83; Al 2.04 4.36 -8.46; Al -2.05 4.36 -8.46; Sc 4.08 6.41 6.11; Al -4.09 -0.17 -9.13; Al 2.04 3.17 9.31; Al -2.04 3.17 9.32; Al 0.00 -1.29 10.03; Al 2.04 5.78 8.05; Al -2.04 5.78 8.05; Sc 2.04 1.77 -9.78; Sc -2.05 1.77 -9.78; Al 2.04 -3.32 9.37; Al -2.04 -3.32 9.37; Al 0.00 -5.21 8.75; Al 0.00 -2.76 -10.42; Al 2.04 0.63 10.66; Al -2.05 0.63 10.66; Al -4.09 -1.29 10.02; Al -4.09 -5.21 8.75; Al 2.04 -4.69 -9.76; Al -2.05 -4.69 -9.76; Al 0.00 3.72 -10.41; Al 0.00 6.30 -9.10; Sc 0.00 5.12 9.92; Al 2.04 -0.82 -11.08; Al -2.05 -0.82 -11.08; Al -4.09 -2.76 -10.42; Al 0.00 2.60 11.33; Al 0.00 1.14 -11.72; Al 4.08 3.72 -10.42; Al 4.08 6.30 -9.10; Sc 4.08 5.11 9.92; Sc 0.00 -3.87 11.37; Al 2.04 -1.89 11.70; Al -2.05 -1.89 11.70; Al 4.08 2.59 11.33; Al 2.04 -5.91 10.77; Al -2.05 -5.91 10.77; Al 4.08 1.14 -11.72; Sc 2.04 5.67 -11.03; Sc -2.05 5.67 -11.03; Sc -4.09 -3.88 11.38; Al 2.04 4.41 11.80; Al -2.05 4.41 11.80; Sc 0.00 -0.08 12.81; Al 2.04 3.07 -12.31; Al -2.04 3.07 -12.31; Al 0.00 -5.34 -11.72; Sc 2.04 -3.42 -12.35; Sc -2.05 -3.42 -12.35; Al 0.00 -1.46 -13.14; Al 2.04 1.96 13.04; Al -2.05 1.96 13.04; Sc -4.09 -0.08 12.81; Al -4.09 -5.34 -11.72; Sc 2.04 0.49 -13.62; Sc -2.05 0.49 -13.62; Al -4.09 -1.46 -13.14; Al 0.00 5.07 -13.07; Al 2.04 -4.65 13.20; Al -2.05 -4.65 13.20; Sc 0.00 6.13 13.16; Al 2.04 -2.09 14.23; Al -2.05 -2.09 14.23; Al 0.00 2.43 -14.33; Al 4.08 5.07 -13.07; Al 0.00 -4.10 -14.36; Sc 4.08 6.13 13.16; Al 4.08 2.43 -14.33; Al 2.04 -6.06 -13.71; Al -2.05 -6.06 -13.71; Al 2.04 4.33 14.45; Al -2.05 4.33 14.45; Al -4.09 -4.10 -14.36"}, "run_times": ["relaxations with the learned potential PET-MAD, which propose the guest's sites, 3 runs (108 to 176 atoms): 104 to 316 s each on 16 vCPUs (AMD EPYC, Intel Xeon).", "r²SCAN relaxation, 19 runs (108 to 176 atoms): 29 to 657 s each on 8 vCPUs (AMD EPYC, Intel Xeon).", "r²SCAN single point, with a search for lower electronic states, in the DFT code, 2 runs (108 atoms): 216 to 359 s each on 8 vCPUs (AMD EPYC).", "PBEsol stresses of the perfect crystal, for its lattice, in the DFT code (4 atoms): 5 s on 16 vCPUs (AMD EPYC).", "PBEsol single point, with a search for lower electronic states, in the DFT code, 2 runs (108 atoms): 84 to 123 s each on 8 vCPUs (AMD EPYC).", "RPBE stresses of the perfect crystal, for its lattice, in the DFT code (4 atoms): 5 s on 16 vCPUs (AMD EPYC).", "RPBE single point, with a search for lower electronic states, in the DFT code, 2 runs (108 atoms): 97 to 171 s each on 8 vCPUs (AMD EPYC, Intel Xeon).", "r²SCAN single point, with a search for lower electronic states, in the DFT code, 2 runs (176 atoms): 31 to 44 s each on one H200.", "r²SCAN single point, with a search for lower electronic states, in the DFT code, 11 runs (176 atoms): 398 to 2,652 s each on 16 vCPUs (AMD EPYC, AMD EPYC 9755, Intel Xeon).", "PBEsol single point, with a search for lower electronic states, in the DFT code (176 atoms): 234 s on 16 vCPUs (AMD EPYC).", "PBEsol single point, with a search for lower electronic states, in the DFT code, 3 runs (176 atoms): 21 to 26 s each on one H100.", "RPBE single point, with a search for lower electronic states, in the DFT code (176 atoms): 344 s on 16 vCPUs (AMD EPYC).", "RPBE single point, with a search for lower electronic states, in the DFT code, 3 runs (176 atoms): 24 to 30 s each on one H100.", "PBEsol single point, with a search for lower electronic states, in the DFT code (176 atoms): 23 s on one H200.", "RPBE single point, with a search for lower electronic states, in the DFT code (176 atoms): 24 s on one H200."]}